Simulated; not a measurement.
{"formula": "FeP4O12", "space_group": "Pnma", "property": "refractive index and optical absorption", "method": {"name": "r²SCAN+U by independent particles, moved to HSE06's gap, without excitons, local fields, phonons or spin–orbit coupling", "program": "dft", "known_error": "We have no test on magnets, and in our tests on 54 other crystals with direct gaps over 1.2 eV, it missed the refractive index measured below the gap by 3% on average."}, "notes": ["The onsets share the error of HSE06's gap. In our tests on 44 magnetic insulators of 3d metals, HSE06 missed the measured gap, mostly an edge of absorption, by 0.7 eV on average, and was usually too wide.", "The remaining notes are on the crystal's structure and ground state.", "In our tests on oxides, the gap in r²SCAN with a U missed measured ones by 0.5 eV on average, and was about as often too wide as too narrow.", "r²SCAN+U can choose the wrong magnetic order, or give one to a crystal that really has none."], "caution": "Some of these results are doubtful; see the notes after them.", "structure": {"cell": {"a": 9.29, "b": 9.068, "c": 10.259}, "sites": [["Fe", "4c", 0.0141, 0.25, 0.2067], ["P", "4c", 0.2336, 0.25, 0.4837], ["P", "4c", 0.3081, 0.25, 0.8884], ["P", "8d", 0.2088, 0.5489, 0.6094], ["O", "4c", 0.1297, 0.25, 0.3733], ["O", "4c", 0.152, 0.25, 0.8511], ["O", "4c", 0.39, 0.25, 0.7631], ["O", "4c", 0.3899, 0.25, 0.452], ["O", "8d", 0.1071, 0.5884, 0.7158], ["O", "8d", 0.1379, 0.0939, 0.1246], ["O", "8d", 0.1468, 0.6128, 0.474], ["O", "8d", 0.1935, 0.1205, 0.5818]], "relaxed_in": "r²SCAN+U (U = 2.5 eV on Fe)", "starting_structure": "a calculated one from the Alexandria database"}, "values": {"refractive_index_at_long_wavelengths": 1.67, "electronic_permittivity": 2.8, "refractive_index_at_589_nm": 1.72, "refractive_index_at_589_nm_by_polarisation": {"along a": 1.86, "along b": 1.62, "along c": 1.69}, "birefringence_at_long_wavelengths": 0.175, "birefringence_at_589_nm": 0.241, "abbe_number": null, "onset_of_direct_absorption_at_1_per_μm_eV": 2.87, "onset_above_band_gap_eV": 0.18, "onset_of_direct_absorption_at_10_per_μm_eV": 3.37, "direct_absorption_at_589_nm_per_μm": 0, "efficiency_of_an_ideal_solar_cell_0.5_μm_thick_by_direct_absorption_percent": 6.5}, "ground_state": {"method": "r²SCAN+U", "program": "dft", "energy_above_hull_meV_per_atom": 88, "magnetic_order": "antiferromagnetic"}, "notes_on_the_results": {"notes": ["Every transition is moved up by 1.40 eV, which makes the least direct gap 2.69 eV, as in HSE06. That is also its band gap.", "The transition across r²SCAN+U's least direct gap is forbidden or nearly so: its Kane energy 2|p|²/m is under 0.01 eV. No transition at that point up to 3.0 eV higher has a mean Kane energy of 1 eV.", "Some polarisation reaches 1 per μm at 2.74 eV, and at 4.53 eV all of them do, a spread of 1.78 eV. By axis, it is first reached at 2.74 eV along a, 4.53 eV along b and 2.89 eV along c. In between, the strongest absorption falls back to 1.8 per μm, at 4.50 eV.", "Up to 10 eV, the mean ε₂, smoothed by 0.1 eV, has peaks of 1.5 at 3.7 eV, 1.4 at 5.1 eV and 0.45 at 7.7 eV.", "The mean index rises by 0.0563 from 656 to 486 nm, for an Abbe number of 12.9, which doesn't count, since the crystal absorbs at or near those wavelengths.", "Sunlight (AM1.5G) offers 4.1 mA/cm² above the band gap of 2.69 eV, of which a film 500 nm thick on a mirror, with no reflection at its front, absorbs 3.0. With only the radiative loss of a perfect absorber with that gap, a film's efficiency would be 6.5%. That is as uncertain as the absorption near the edge.", "The shift exceeds the gap that it corrects, so the strength of the absorption near the edge is uncertain. Where that absorption is strong, the index is uncertain too, even at long wavelengths. In a magnet one shift for all transitions is crude, and those within an ion's own shell, which colour many such crystals, are missing.", "The order of its spins splits polarisations that the given structure makes alike, so the spread of the onsets is unsure, and the birefringence may owe something to that order."]}, "run_times": {"this_property": ["HSE06 single point with band energies (136 atoms, 2 k-points, bands at 1 k-point, spin-polarised): 1.8 min on 32 vCPUs (Intel Xeon).", "r²SCAN+U single point with independent-particle optics (136 atoms, 24 k-points, 12-point k-mesh for the optics, 851 bands, k·p interpolation between the k-points, spin-polarised): 14 min on 16 vCPUs (Intel Xeon).", "r²SCAN+U single point with independent-particle optics (136 atoms, 24 k-points, 1 k-point for the optics, 208 empty bands, spin-polarised): 11 min on 32 vCPUs (Intel Xeon).", "Together these used 11 vCPU-hours."]}}